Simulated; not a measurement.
{"formula": "TlFe2S2", "space_group": "Cmcm", "property": "refractive index and optical absorption", "method": {"name": "r²SCAN by independent particles, moved to HSE06's gap, without excitons, local fields, phonons or spin–orbit coupling", "program": "dft", "known_error": "We have no test on magnets, and in our tests on 54 other crystals with direct gaps over 1.2 eV, it missed the refractive index measured below the gap by 3% on average."}, "notes": ["Spin–orbit coupling, which is left out, narrows the band gap by an estimated 0.05 eV, and may move the onsets by as much.", "HSE06 can open a false gap in a magnetic chalcogenide, pnictide or intermetallic compound of V, Cr, Fe, Co or Ni that is really a metal, or make a real gap far too wide: in one of our tests three times the measured one.", "The onsets share the error of HSE06's gap. In our tests on 44 magnetic insulators of 3d metals, HSE06 missed the measured gap, mostly an edge of absorption, by 0.7 eV on average, and was usually too wide.", "The remaining notes are on the crystal's structure and ground state.", "In square sheets of Fe in tetrahedra, r²SCAN gives moments that are too large, and often a gap. Real crystals with such sheets are mostly metals, with smaller moments or, as in FeSe and LiFeAs, no magnetic order.", "r²SCAN can choose the wrong magnetic order, or give one to a crystal that really has none.", "r²SCAN puts the magnetic metals Cr, Fe and Co too low in energy beside many of their compounds, so this crystal's energy above the hull may be too high."], "caution": "Some of these results are doubtful; see the notes after them.", "values": {"refractive_index_at_long_wavelengths": 3.35, "electronic_permittivity": 11.2, "refractive_index_at_589_nm": 3.75, "refractive_index_at_589_nm_by_polarisation": {"along a": 4.17, "along b": 3.86, "along c": 3.19}, "birefringence_at_long_wavelengths": 0.84, "birefringence_at_589_nm": 0.975, "abbe_number": null, "onset_of_direct_absorption_at_1_per_μm_eV": 1.3, "onset_above_band_gap_eV": 0.02, "onset_of_direct_absorption_at_10_per_μm_eV": 1.49, "direct_absorption_at_589_nm_per_μm": 8.0, "efficiency_of_an_ideal_solar_cell_0.5_μm_thick_by_direct_absorption_percent": 32.3}, "structure": {"cell": {"a": 5.352, "b": 13.773, "c": 5.327}, "sites": [["Tl", "4c", 0, 0.2444, 0.25], ["Fe", "8e", 0.2325, 0, 0], ["S", "4c", 0, 0.5935, 0.25], ["S", "4c", 0, 0.8894, 0.25]], "relaxed_in": "r²SCAN", "starting_structure": "a calculated one from the Materials Project"}, "ground_state": {"method": "r²SCAN", "program": "dft", "energy_above_hull_meV_per_atom": 19, "magnetic_order": "antiferromagnetic", "kind_of_order_is_decided_in_this_method": false}, "notes_on_the_results": {"notes": ["Every transition is moved up by 0.98 eV, which makes the least direct gap 1.30 eV, as in HSE06. That is also its band gap, to within 0.02 eV.", "The transition across r²SCAN's least direct gap is weak: its Kane energy 2|p|²/m is 0.02 eV, as a mean over polarisations (0.05 along a, 0.01 along b and 0.00 along c). No transition at that point up to 3.0 eV higher has a mean Kane energy of 1 eV.", "Some polarisation reaches 1 per μm at 1.30 eV, and at 1.40 eV all of them do, a spread of 0.10 eV. By axis, it is first reached at 1.30 eV along a, 1.39 eV along b and 1.31 eV along c.", "Up to 8 eV, the mean ε₂, smoothed, has peaks of 9.4 at 1.6 eV, 11 at 3.2 eV and 8.3 at 6.6 eV.", "Light of 589 nm lies above the direct gap, so the index there is the real part of a complex one, which we haven't tested and which can change fast with the wavelength. The mean index rises by 0.5065 from 656 to 486 nm, for an Abbe number of 5.5, which doesn't count, since the crystal absorbs at or near those wavelengths.", "Sunlight (AM1.5G) offers 36.3 mA/cm² above the band gap of 1.28 eV, of which a film 500 nm thick on a mirror, with no reflection at its front, absorbs 35.7. With only the radiative loss of a perfect absorber with that gap, a film's efficiency would be 32.3%. That is as uncertain as the absorption near the edge.", "The shift exceeds the gap that it corrects, so the strength of the absorption near the edge is uncertain. Where that absorption is strong, the index is uncertain too, even at long wavelengths. In a magnet one shift for all transitions is crude, and those within an ion's own shell, which colour many such crystals, are missing. If p, d or f levels of Tl form a band edge, spin–orbit coupling mixes them, which can brighten a weak or forbidden transition, though not one that parity forbids, and can shrink the spread between polarisations.", "The order of its spins splits polarisations that the given structure makes alike, so the spread of the onsets is unsure, and the birefringence may owe something to that order.", "The remaining notes are on the crystal's structure and ground state.", "The crystal's relaxation began in space group I4/mmm with 5 atoms in the primitive cell, and didn't keep that symmetry.", "The magnetic order is undecided, since the states that were compared may fill their orbitals differently.", "Against the structure on which the magnetic orders were first compared, the lowest one's relaxation strains the crystal by up to 2.0% and shifts atoms by up to 0.16 Å."]}, "run_times": {"this_property": ["HSE06 single point with band energies (20 atoms, 24 k-points, bands at 11 k-points, spin-polarised): 2.0 min on 16 vCPUs (AMD EPYC).", "r²SCAN single point with independent-particle optics, 2 runs (20 atoms, 96 k-points, spin-polarised): 38 s (1 k-point for the optics, 65 empty bands) and 18 min (116 empty bands) on 16 vCPUs (AMD EPYC).", "Together these used 5.6 vCPU-hours."]}}